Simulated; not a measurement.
{"formula": "Rb2AgCaCl5", "space_group": "Cmc2_1", "property": "relaxed structure and formation energy", "method": {"name": "r²SCAN+rVV10", "program": "dft"}, "notes": ["The hull is built from a list of measured and predicted phases of these elements, in the same method. Most of those were relaxed by a learned potential and then loosely by DFT, which in a few left the potential's cell as it was.", "In our tests the cohesive energies of 22 transition metals missed by 0.4 eV per atom on average, and a compound carries its elements' errors in proportion.", "A label such as Rb1 counts that element's sites, in the structure's order.", "The formation energy is relative to bcc Rb, fcc Ag, fcc Ca and Cl₂ molecules.", "Our list of phases has no other structure of this formula, so none was compared.", "r²SCAN+rVV10 puts Cu's and Ag's filled d levels too high, so such a compound's gap is typically 1 to 2 eV too narrow, and can close."], "caution": "Some of these results are doubtful; see the notes after them.", "values": {"formation_energy_eV_per_atom": -2.116, "energy_above_hull_meV_per_atom": 13, "cohesive_energy_eV_per_atom": 3.63, "band_gap_eV": 3.58, "gap_is_direct": true, "least_direct_gap_eV": 3.58, "density_g_per_cm3": 3.27, "volume_Å3_per_atom": 28.0, "magnetic_order": "none", "dimensions_of_bonding": 3, "is_polar": true, "nearest_neighbours_Å": {"Ag–Cl": 2.48, "Ca–Cl": 2.73, "Rb–Cl": 3.15}, "neighbours": {"Rb1": "8 Cl at 3.17 to 3.56 Å", "Rb2": "8 Cl at 3.15 to 3.58 Å", "Ag": "4 Cl (1 at 2.48, 2 at 2.55 and 1 at 2.91 Å) [AgCl₄, with angles of 92, 103, 110 and 121°; 1 more Cl at 3.42 Å]", "Ca": "6 Cl (1 at 2.73, 1 at 2.75 and 4 at 2.77 Å) [CaCl₆ octahedron, angles 82 to 98°]", "Cl1": "2 Ag at 2.55 Å, 1 Ca at 2.75 Å and 2 Rb at 3.49 and 3.58 Å", "Cl2 and Cl3": "2 Ca at 2.77 Å (98° apart) and 3 Rb at 3.25 to 3.56 Å", "Cl4": "1 Ca at 2.73 Å, 1 Ag at 2.91 Å and 4 Rb at 3.33 Å", "Cl5": "1 Ag at 2.48 Å and 4 Rb (2 at 3.15 and 2 at 3.17 Å)"}, "shortest_distances_of_other_pairs_Å": {"Rb–Ag": 3.98}, "lowest_mixture_of_other_formulas": [{"formula": "RbCaCl3", "space_group": "Pnma", "share_of_atoms": 0.556, "formation_energy_eV_per_atom": -2.646, "structure_is_from": "Alexandria"}, {"formula": "Rb2AgCl3", "space_group": "Pnma", "share_of_atoms": 0.333, "formation_energy_eV_per_atom": -1.755, "structure_is_from": "the Materials Project"}, {"formula": "AgCl", "space_group": "Fm-3m", "share_of_atoms": 0.111, "formation_energy_eV_per_atom": -0.673, "structure_is_from": "the Materials Project"}], "energy_above_that_mixture_meV_per_atom": 13}, "structure": {"cell": {"a": 4.19, "b": 18.1, "c": 13.291}, "sites": [["Rb", "4a", 0, 0.1097, 0], ["Rb", "4a", 0, 0.1326, 0.3832], ["Ag", "4a", 0, 0.4862, 0.2252], ["Ca", "4a", 0, 0.2045, 0.6791], ["Cl", "4a", 0, 0.0566, 0.6322], ["Cl", "4a", 0, 0.2864, 0.0434], ["Cl", "4a", 0, 0.3087, 0.3145], ["Cl", "4a", 0, 0.3551, 0.6889], ["Cl", "4a", 0, 0.4961, 0.9105]], "relaxed_in": "r²SCAN+rVV10", "before_relaxation": {"source": "a calculated one from the Alexandria database", "space_group": "Cmc2_1", "cell": {"a": 4.271, "b": 19.127, "c": 13.692}, "sites": [["Rb", "4a", 0, 0.1062, 0], ["Rb", "4a", 0, 0.1292, 0.3669], ["Ag", "4a", 0, 0.4512, 0.2307], ["Ca", "4a", 0, 0.2094, 0.6606], ["Cl", "4a", 0, 0.0656, 0.6266], ["Cl", "4a", 0, 0.2834, 0.0275], ["Cl", "4a", 0, 0.3042, 0.2934], ["Cl", "4a", 0, 0.35, 0.6776], ["Cl", "4a", 0, 0.4988, 0.8984]]}}, "notes_on_the_results": {"notes": ["DFT reaches this structure both by itself and after a learned potential has taken the relaxation's first steps. No distortion of lower symmetry was looked for, except any that an order of spins or orbitals brings, so the crystal may be unstable against one.", "The crystal's relaxation moved far from the starting structure.", "Through its 4 Cl, Ag shares corners with 2 Ag (Ag–Cl–Ag 110°) and 3 Ca. Through its 6 Cl, Ca shares edges with 2 Ca, and corners with 3 Ag. That count leaves out Rb.", "No moments survive from a start with parallel spins.", "The band gap is direct, at Γ."], "on_the_method": {"known_error": "On compounds with a large volume per atom in our tests, it missed measured formation enthalpies by 0.06 eV per atom and volumes by 1.7% on average. Its competing phases and elements may have used any of our builds. Put on one zero, their energies agreed within 0.13 meV per atom in nine of ten, but about one magnetic run in fifty ended in another state."}}, "run_times": {"relaxation_and_ground_state": ["The learned potential PET-MAD, first guess at the structure, which DFT may not use (18 atoms): 22 s on 4 vCPUs (AMD EPYC).", "r²SCAN+rVV10 single point, 2 runs (18 atoms, 20 k-points, spin-polarised): 50 to 51 s each on 4 vCPUs (Intel Xeon).", "r²SCAN+rVV10 single point (18 atoms, 80 k-points): 24 s on 16 vCPUs (Intel Xeon).", "r²SCAN+rVV10 relaxation (18 atoms, 20 k-points, 8 steps): 21 s on 16 vCPUs (Intel Xeon).", "r²SCAN+rVV10 relaxation (18 atoms, 10 k-points, 9 steps): 79 s on 4 vCPUs (Intel Xeon).", "r²SCAN+rVV10 single point with band energies (18 atoms, 20 k-points, bands at 48 k-points): 42 s on 16 vCPUs (Intel Xeon).", "r²SCAN+rVV10 single point with band energies (18 atoms, 20 k-points, bands at 4 k-points): 45 s on 4 vCPUs (Intel Xeon).", "Together these used 40 vCPU-minutes."]}}